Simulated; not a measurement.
{"formula": "VAu2", "space_group": "Immm", "property": "magnetic ordering temperature, exchange couplings and magnons", "method": {"name": "r²SCAN linear response, with a classical Monte Carlo", "program": "The DFT code and UppASD 6.0.2"}, "notes": ["These values belong to the calculated collinear order, which may well not be the real one, and another order would have others.", "The spins are turned slightly, with all the electrons free to relax, and the energy is mapped on E = −Σ J e·e over pairs of unit vectors, so a positive J favours parallel spins.", "The Curie–Weiss temperature is much rougher than an ordering temperature, and can have the wrong sign where couplings compete.", "A coupling's neighbours are the number of such pairs that an atom of its first site has, on average.", "The values leave out spin–orbit coupling.", "The remaining notes are on the crystal's structure and ground state.", "A measured crystal that otherwise matches it is reported with a distortion to a lower symmetry, which the calculated one lacks.", "r²SCAN can give a metal moments that are too large, or that the real one lacks, and can choose the wrong order.", "r²SCAN's large moments on V made several metals' volumes over 5% too large in our tests."], "caution": "Some of these results are doubtful; see the notes after them.", "values": {"neel_temperature_K": 371, "mean_field_temperature_K": 490, "curie_weiss_temperature_K": -731, "model_keeps_the_order": true, "magnon_bandwidth_meV": 140, "fastest_magnon_speed_km_per_s": 60, "slowest_magnon_speed_km_per_s": 27, "mean_spins_with_what_they_induce_μB": {"V": 2.38}, "chief_couplings": [{"pair": "V–V", "distance_Å": 3.27, "neighbours": 2, "spins": "opposed", "J_meV": -17.2}, {"pair": "V–V", "distance_Å": 3.58, "neighbours": 2, "spins": "parallel", "J_meV": 8.1}, {"pair": "V–V", "distance_Å": 4.84, "neighbours": 4, "spins": "opposed", "J_meV": -14.2}, {"pair": "V–V", "distance_Å": 4.92, "neighbours": 4, "spins": "opposed", "J_meV": -10.8}, {"pair": "V–V", "distance_Å": 4.92, "neighbours": 4, "spins": "parallel", "J_meV": -6.0}, {"pair": "V–V", "distance_Å": 6.76, "neighbours": 4, "spins": "opposed", "J_meV": -3.6}, {"pair": "V–V", "distance_Å": 7.06, "neighbours": 4, "spins": "opposed", "J_meV": -3.0}, {"pair": "V–V", "distance_Å": 7.06, "neighbours": 4, "spins": "parallel", "J_meV": -1.4}, {"pair": "V–V", "distance_Å": 8.43, "neighbours": 8, "spins": "half opposed", "J_meV": 2.8}]}, "structure": {"cell": {"a": 3.265, "b": 3.576, "c": 8.574}, "sites": [["V", "2a", 0, 0, 0], ["Au", "4i", 0, 0, 0.3368]], "relaxed_in": "r²SCAN", "starting_structure": "a measured one from the Crystallography Open Database"}, "ground_state": {"method": "r²SCAN", "program": "dft", "energy_above_hull_meV_per_atom": 0, "magnetic_order": "antiferromagnetic"}, "notes_on_the_results": {"notes": ["In this calculation it is a metal.", "All of one atom's couplings add up to: V +127 meV. In such a sum each counts as positive where it favours this order. The model fades them out between 12 and 24 Å, and each sum is of the faded ones, though the chief couplings are given whole. In the model, parallel spins lie 158 meV per spin above this order, with the structure held.", "In the model this order is stable against every small turn, so no spiral, canting or other order lies lower.", "Couplings that oppose this order cancel 41% of those that favour it. The Monte Carlo's figure is sensitive to errors in that share.", "The magnons are from linear spin-wave theory without anisotropy. The higher magnons would be broadened by the electrons' spin flips.", "The response is on a k-mesh of 486 points, with a smearing of 0.1 eV.", "A metal's distant couplings converge slowly. In our test on 142 metals of up to 16 atoms, by the force theorem, a k-mesh 1.5 times as fine, with the couplings faded out by 36 Å, changed the mean-field temperature by a median 1%. It changed those stiffnesses and magnon speeds that we would give as values by a median 3%, and one in ten by over 14%, and it reversed the order's stability against small turns in 9 of the metals.", "The remaining notes are on the crystal's structure and ground state.", "The crystal's relaxation began in space group Cmcm with 6 atoms in the primitive cell, and ended within 0.03 Å of the higher symmetry of space group Immm.", "Learned potentials relaxed some other structures of this formula and put them higher, and DFT didn't calculate them, so one may still be lower."]}, "run_times": {"this_property": ["r²SCAN single point (12 atoms, 96 k-points, spin-polarised, light settings): 39 s on 16 vCPUs (AMD EPYC).", "r²SCAN single point with exchange couplings (12 atoms, 486 k-points, spin-polarised): 11 min on 16 vCPUs (Intel Xeon).", "UppASD, classical Heisenberg Monte Carlo temperature scan with the model's ground state and spin waves (4 spins and 2,336 couplings per cell, supercells of some thousands of spins): 5.0 min on 4 vCPUs (AMD EPYC).", "Together these used 3.4 vCPU-hours."]}}